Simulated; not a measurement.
{"formula": "BiTaO4", "space_group": "Pnc2", "property": "Seebeck coefficient against doping and temperature", "of": {"carriers": "electrons"}, "method": {"name": "Boltzmann equation at a constant relaxation time, on HSE06's bands with spin–orbit coupling, as our own script fitted them to its levels and r²SCAN's", "program": "The DFT code and BoltzTraP2 26.3.1", "known_error": "In our only tests with gaps over 1 eV in r²SCAN, on three oxides and TiCoSb, whose gaps reach 2.2 eV, it fell short of all 14 measured coefficients, typically by a third."}, "notes": ["BoltzTraP2 interpolated the bands from 340 k-points that symmetry leaves distinct, and misses further points near the edges by about 2 meV.", "Each mass is that of one parabolic band with as many electrons and the same conductivity or Seebeck coefficient.", "The values without an axis are for grains of all orientations side by side.", "While one sign of carrier conducts, the coefficient depends on how the relaxation time changes with energy, and not on its length. The second set of values has scattering in proportion to the density of states, which in doped crystals missed measurements by more, nearly always falling short, and sometimes had the wrong sign.", "Doping only moves the Fermi level in the static crystal's bands, which is crude at 10²¹ per cm³. Phonon drag and polarons are left out, and whether the crystal can be so doped or so heated isn't calculated.", "The remaining notes are on the crystal's structure and ground state.", "With spin–orbit coupling a gap in r²SCAN is usually too narrow, so it needn't be nearer the real one than the gap without."], "caution": "Some of these results are doubtful; see the notes after them.", "values": {"net_doping_per_cm3": [1e+18, 1e+19, 1e+20, 1e+21], "seebeck_coefficient_microvolt_per_K": {"300 K": [-641, -444, -252, -88], "600 K": [-728, -529, -332, -145], "900 K": [-772, -573, -376, -183]}, "seebeck_coefficient_with_scattering_by_density_of_states_microvolt_per_K": {"300 K": [-563, -366, -181, -53], "600 K": [-668, -470, -275, -101], "900 K": [-723, -524, -327, -141]}, "seebeck_coefficient_by_axis_microvolt_per_K": {"a": {"300 K": [-648, -451, -259, -88], "600 K": [-728, -529, -332, -141], "900 K": [-769, -571, -373, -179]}, "b": {"300 K": [-641, -443, -252, -90], "600 K": [-729, -531, -334, -148], "900 K": [-772, -573, -375, -182]}, "c": {"300 K": [-590, -393, -203, -71], "600 K": [-714, -517, -323, -169], "900 K": [-798, -600, -404, -227]}}, "conductivity_over_relaxation_time_1e18_per_ohm_m_s": {"300 K": [0.019, 0.19, 1.8, 15], "600 K": [0.015, 0.15, 1.4, 13], "900 K": [0.012, 0.12, 1.2, 11]}, "conductivity_over_relaxation_time_by_axis_1e18_per_ohm_m_s": {"a": {"300 K": [0.028, 0.28, 2.8, 24], "600 K": [0.023, 0.23, 2.2, 20], "900 K": [0.018, 0.18, 1.8, 16]}, "b": {"300 K": [0.024, 0.24, 2.4, 19], "600 K": [0.019, 0.19, 1.9, 17], "900 K": [0.015, 0.15, 1.5, 14]}, "c": {"300 K": [0.0039, 0.039, 0.34, 1.7], "600 K": [0.0023, 0.023, 0.22, 1.7], "900 K": [0.0019, 0.019, 0.19, 1.7]}}, "fermi_level_above_the_conduction_band_bottom_eV": {"300 K": [-0.12, -0.06, 0.0, 0.1], "600 K": [-0.32, -0.2, -0.08, 0.07], "900 K": [-0.53, -0.35, -0.17, 0.03]}, "conductivity_mass_in_electron_masses": {"300 K": [1.5, 1.5, 1.5, 1.9], "600 K": [1.9, 1.9, 1.9, 2.2], "900 K": [2.4, 2.4, 2.4, 2.7]}, "seebeck_mass_in_electron_masses": {"300 K": [3.1, 3.1, 3.2, 3.1], "600 K": [3.1, 3.1, 3.1, 2.9], "900 K": [2.9, 2.9, 2.9, 2.8]}, "highest_power_factor_over_relaxation_time_1e10_W_per_m_K2_s": {"300 K": 15, "600 K": 28, "900 K": 35}, "doping_at_that_power_factor_per_cm3": {"300 K": 4e+20, "600 K": 7e+20, "900 K": 1e+21}, "seebeck_coefficient_at_that_power_factor_microvolt_per_K": {"300 K": -152, "600 K": -175, "900 K": -183}, "gap_of_these_bands_eV": 3.95}, "structure": {"cell": {"a": 5.431, "b": 5.301, "c": 5.718}, "sites": [["Bi", "2a", 0, 0, 0], ["Ta", "2b", 0.5, 0, 0.3983], ["O", "4c", 0.2023, 0.1644, 0.3031], ["O", "4c", 0.3573, 0.742, 0.1037]], "relaxed_in": "r²SCAN", "starting_structure": "a calculated one from the Alexandria database"}, "ground_state": {"method": "r²SCAN", "program": "dft", "energy_above_hull_meV_per_atom": 61, "magnetic_order": "none"}, "notes_on_the_results": {"notes": ["The bands are r²SCAN's, corrected by a fit to HSE06's own levels at 42 k-points. Near the edges the fit misses a point that is left out of it by about 4 meV, on average.", "The bands have a gap of 3.95 eV, against a gap of 3.20 eV in r²SCAN with spin–orbit coupling.", "Within 0.3 eV of their bottom, the conduction bands have minima at a point near k = (0.18, 0.33, 0.49) (4 valleys, in one spin–orbit branch), at a point near k = (0.5, 0.08, 0) (2 valleys, in one spin–orbit branch, 0.14 eV higher), at the zone-boundary point k = (0.5, 0, 0) (one valley, in one spin–orbit branch, 0.15 eV higher), at the zone-boundary point k = (0, 0.5, 0.5) (one valley, in one spin–orbit branch, 0.25 eV higher) and further off at other points. Here k is in the reciprocal axes of the conventional cell. Valleys with a barrier of under 15 meV between them count as one. Where the coupling parts the spins, a valley that is named for a point may lie beside it.", "The highest power factor is sought among the dopings of 10¹⁷ to 10²¹ per cm³ that give the coefficient the carriers' own sign, and leave the Fermi level within 0.5 eV of the gap. At 900 K it is still rising at one of those limits.", "The remaining notes are on the crystal's structure and ground state.", "The crystal lies 61 meV per atom above another structure of this formula, a measured one (COD 1532721) in space group Pnna.", "Without spin–orbit coupling, a wide gap in r²SCAN of an oxide of Bi is typically within about 10% of the measured edge of absorption."]}, "run_times": {"this_property": ["r²SCAN+SOC single point with band energies, 7 runs (12 atoms, 54 k-points): from 11 s (bands at 12 k-points) to 33 s (bands at 118 k-points) on 16 vCPUs (AMD EPYC), summing to 2.3 min.", "Gaussian-process model of a hybrid's correction to the bands, 3 runs: 2 to 3 s each on 4 vCPUs (Intel Xeon), summing to 7 s.", "HSE06+SOC single point with band energies, 2 runs (12 atoms, 36 k-points, light settings): 83 s (bands at 12 k-points) and 2.7 min (bands at 18 k-points) on 16 vCPUs (AMD EPYC).", "BoltzTraP2, band interpolation and Boltzmann transport (12 atoms, 16 bands, 340 irreducible k-points): 7 s on 4 vCPUs (Intel Xeon).", "BoltzTraP2, band interpolation and search for valleys (12 atoms, 16 bands, 340 irreducible k-points): 3 s on 4 vCPUs (Intel Xeon).", "Together these used 1.7 vCPU-hours."]}}